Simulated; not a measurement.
{"formula": "NpAl2", "space_group": "Fd-3m", "property": "surface energy and work function", "of": {"face": "(1 1 0)", "termination": "half a plane of Al, with NpAl at 1.39 Å beneath it as cut"}, "method": {"name": "r²SCAN on a slab", "program": "dft", "known_error": "In our r²SCAN tests on four faces of Fe and Ni, work functions were 0.25 to 1.0 eV too low, and Fe's mean surface energy matched measurement; other magnets' are untested."}, "notes": ["The slab was started in the crystal's magnetic order, and no other was tried at the face.", "Its f electrons can settle in other orbitals than the crystal's, which isn't checked directly. In our tests that moved a metal's surface energy by about 0.1 J/m², and made an oxide's far too high.", "The surface stress is rough: in our test on one face of a metal, it went from 0.8 to 1.9 N/m with the mesh and the thickness.", "The moments are sizes, for each element's outermost atoms, however deep those lie. Each is within a sphere whose radius is about 0.4 of its atom's shortest bond, so a change in that bond at the face changes the value by that alone.", "The cut leaves half of one plane on each side, and a face that ends in a whole plane can have very different values.", "The cut breaks 32.0 Np–Al (3.25 to 3.29 Å), 13.7 Al–Al (2.77 to 2.78 Å) and 4.6 Np–Np (3.36 Å) bonds per nm², for the two new faces together.", "The slab is bare and stoichiometric. A learned potential (PET-OMat) chose its cut and starting positions, from which r²SCAN relaxed it. A reconstruction may have been missed, and no other thickness was tried.", "The values leave out spin–orbit coupling.", "The remaining notes are on the crystal's structure and ground state.", "A partly filled 5f shell has several states in r²SCAN, and a calculation can end in one that is up to 0.1 eV per atom above the lowest, with another gap and another ranking of the magnetic orders. In our tests, r²SCAN's volumes for metals with moments on uranium, plutonium or americium ran from 6% too small to 15% too large.", "The ground state's moments on neptunium are the spins alone, without the orbital moments that spin–orbit coupling brings. The real moments on neptunium, and their order, may be quite different, and in many such metals they vanish.", "DFT can miss strong correlation in the 5f bands of neptunium, so the real states at the Fermi level may be quite different.", "r²SCAN can give a metal moments that are too large, or that the real one lacks, and can choose the wrong order."], "caution": "Some of these results are doubtful; see the notes after them.", "structure": {"origin_choice": 2, "cell": {"a": 7.857}, "sites": [["Np", "8a", 0.125, 0.125, 0.125], ["Al", "16d", 0.5, 0.5, 0.5]], "relaxed_in": "r²SCAN", "starting_structure": "a calculated one from the Materials Project", "slab": {"atoms": 24, "thickness_A": 11.1, "surface_cell": {"a": 5.55, "b": 7.87, "gamma": 90.0}}}, "values": {"surface_energy_J_per_m2": 1.4, "work_function_eV": 3.85, "tensile_surface_stress_averaged_over_directions_N_per_m": 0.7, "outer_atoms_move_out_from_slab_middle_A": {"Al": -0.17}, "moment_within_spheres_of_topmost_atoms_μB": {"Np": 3.91}, "their_moment_within_spheres_in_the_crystal_μB": {"Np": 3.84}}, "ground_state": {"method": "r²SCAN", "program": "dft", "energy_above_hull_meV_per_atom": 0, "magnetic_order": "antiferromagnetic"}, "notes_on_the_results": {"notes": ["The final run, on a finer mesh than the relaxation's, leaves forces of up to 0.09 eV/Å, so the moves are rough.", "Another cut of this face gives 1.49 J/m², as the mean of its two sides.", "The remaining notes are on the crystal's structure and ground state.", "In its magnetic order, a distortion shifts atoms by up to 0.04 Å, which is averaged out in the structure that is given."]}, "run_times": {"this_property": ["The learned potential PET-OMat, first guess at the structure, which DFT may not use (12 atoms): 10 s on 4 vCPUs (Intel Xeon).", "The learned potential PET-OMat, screening and relaxations of candidate slabs, 3 runs (at most 96 atoms): from 43 s (1 face) to 2.3 min (7 faces) on 16 vCPUs (AMD EPYC), summing to 3.9 min.", "r²SCAN relaxation in a fixed cell, 4 runs (spin-polarised, cell with vacuum): from 16 min (24 atoms, 49 k-points, 6 steps) to 30 min (36 atoms, 28 k-points, 4 steps) on 16 vCPUs (Intel Xeon), summing to 89 min.", "r²SCAN relaxation in a fixed cell (48 atoms, 28 k-points, spin-polarised, cell with vacuum, 4 steps): 1.8 h on 32 vCPUs (Intel Xeon).", "r²SCAN single point, 8 runs (spin-polarised): from 57 s (12 atoms, 840 k-points) to 40 min (24 atoms, 70 k-points, cell with vacuum) on 16 vCPUs, summing to 1.9 h.", "r²SCAN single point (48 atoms, 50 k-points, spin-polarised, cell with vacuum): 1.7 h on 32 vCPUs (Intel Xeon).", "r²SCAN relaxation in a fixed cell, with its SCF unconverged (48 atoms, 28 k-points, spin-polarised, cell with vacuum): 49 min on 16 vCPUs (Intel Xeon).", "r²SCAN single point, with its SCF unconverged (48 atoms, 50 k-points, spin-polarised, cell with vacuum): 29 min on 16 vCPUs (AMD EPYC).", "Together these used 186 vCPU-hours.", "These runs were for 5 cuts of its faces together."]}}